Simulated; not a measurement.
{"formula": "AuSn2P", "space_group": "R3m", "property": "band gap", "method": {"name": "HSE06, without phonons or spin–orbit coupling, but for the values that name the coupling", "program": "dft", "known_error": "In our tests HSE06 closed several narrow gaps, of up to 0.3 eV, and an optical one of 0.75 eV. A zero can also be false where the real crystal has a lower symmetry."}, "caution": "The crystal's structure or ground state is in some doubt; see the notes after the results.", "structure": {"cell": {"a": 3.794, "c": 21.604}, "sites": [["Au", "3a", 0, 0, 0], ["Sn", "3a", 0, 0, 0.2415], ["Sn", "3a", 0, 0, 0.4183], ["P", "3a", 0, 0, 0.8302]], "relaxed_in": "r²SCAN", "starting_structure": "a calculated one from the Alexandria database"}, "values": {"band_gap_eV": 0.0, "band_gap_with_spin_orbit_eV": 0.0}, "ground_state": {"method": "r²SCAN", "program": "dft", "energy_above_hull_meV_per_atom": 122, "band_gap_eV": 0.0, "band_gap_with_spin_orbit_eV": 0.0, "magnetic_order": "none"}, "notes_on_the_results": {"notes": ["When HSE06 is made self-consistent with spin–orbit coupling, there is still no gap.", "The remaining notes are on the crystal's structure and ground state.", "Another structure of this formula, one from Alexandria in space group R-3m, lies 85 meV per atom below the crystal."]}, "run_times": {"this_property": ["HSE06 single point with band energies (4 atoms, 196 k-points, bands at 8 k-points): 25 s on 16 vCPUs (Intel Xeon).", "r²SCAN+SOC single point with band energies (4 atoms, 432 k-points, with a search for the band edges over many further k-points): 16 s on 16 vCPUs (Intel Xeon).", "HSE06+SOC single point with band energies (4 atoms, 196 k-points, bands at 5 k-points): 5.0 min on 16 vCPUs (Intel Xeon).", "Together these used 90 vCPU-minutes."]}}